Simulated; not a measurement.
{"formula": "MnNi6Ga5", "space_group": "Cmmm", "property": "relaxed structure and formation energy", "method": {"name": "r²SCAN", "program": "dft", "known_error": "On magnetic metals in our tests, it missed measured formation enthalpies by 0.08 eV per atom and volumes by 2% on average. Its competing phases and elements may have used any of our builds. Put on one zero, their energies agreed within 0.13 meV per atom in nine of ten, but about one magnetic run in fifty ended in another state."}, "notes": ["A learned potential took the relaxation's first steps, and DFT finished it. No distortion of lower symmetry was looked for, except any that an order of spins or orbitals brings, so the crystal may be unstable against one.", "The hull is built from a list of measured and predicted phases of these elements, in the same method. Most of those were relaxed by a learned potential and then loosely by DFT, which in a few left the potential's cell as it was.", "In our tests the cohesive energies of 22 transition metals missed by 0.4 eV per atom on average, and a compound carries its elements' errors in proportion.", "The states at the Fermi level are averaged over about 0.1 eV.", "A label such as Ni1 counts that element's sites, in the structure's order.", "The formation energy is relative to antiferromagnetic δ-Mn (lower in r²SCAN than its usual form), ferromagnetic fcc Ni and α-Ga.", "Our list of phases has no other structure of this formula, so none was compared.", "r²SCAN can give a metal moments that are too large, or that the real one lacks, and can choose the wrong order."], "structure": {"cell": {"a": 4.082, "b": 12.285, "c": 5.73}, "sites": [["Mn", "2a", 0, 0, 0], ["Ni", "4l", 0, 0.5, 0.2608], ["Ni", "8n", 0, 0.1714, 0.2497], ["Ga", "2d", 0, 0, 0.5], ["Ga", "4i", 0, 0.3398, 0], ["Ga", "4j", 0, 0.3338, 0.5]], "relaxed_in": "r²SCAN", "before_relaxation": {"source": "a calculated one from the Alexandria database", "space_group": "Cmmm", "cell": {"a": 4.067, "b": 12.221, "c": 5.981}, "sites": [["Mn", "2a", 0, 0, 0], ["Ni", "4l", 0, 0.5, 0.2636], ["Ni", "8n", 0, 0.1703, 0.2465], ["Ga", "2d", 0, 0, 0.5], ["Ga", "4i", 0, 0.3414, 0], ["Ga", "4j", 0, 0.3324, 0.5]]}}, "values": {"formation_energy_eV_per_atom": -0.367, "energy_above_hull_meV_per_atom": 31, "cohesive_energy_eV_per_atom": 4.15, "band_gap_eV": 0.0, "states_at_fermi_level_per_eV_per_atom": 0.44, "unenhanced_sommerfeld_coefficient_mJ_per_K2_per_mol_of_atoms": 1.04, "density_g_per_cm3": 8.73, "volume_Å3_per_atom": 11.97, "magnetic_order": "antiferromagnetic", "kind_of_order_is_decided_in_this_method": true, "net_moment_μB_per_formula_unit": 0.0, "dimensions_of_bonding": 3, "is_polar": false, "nearest_neighbours_Å": {"Ni–Ga": 2.46, "Mn–Ni": 2.53}, "neighbours": {"Mn": "8 Ni (4 at 2.53 and 4 at 2.55 Å) and 6 Ga (4 at 2.84 and 2 at 2.87 Å)", "Ni1": "6 Ga (4 at 2.46 and 2 at 2.47 Å), 2 Mn at 2.53 Å and 6 Ni (1 at 2.74, 4 at 2.93 and 1 at 2.99 Å)", "Ni2": "7 Ga at 2.46 to 2.55 Å, 1 Mn at 2.55 Å and 6 Ni at 2.81 to 2.93 Å", "Ga1": "8 Ni (4 at 2.46 and 4 at 2.55 Å), 2 Mn at 2.87 Å and 4 Ga at 2.89 Å", "Ga2": "8 Ni (2 at 2.47, 4 at 2.50 and 2 at 2.51 Å), 2 Mn at 2.84 Å and 2 Ga at 2.87 Å", "Ga3": "8 Ni (4 at 2.46 and 4 at 2.50 Å) and 6 Ga (2 at 2.87, 2 at 2.89 and 2 at 2.90 Å)"}, "lowest_mixture_of_other_formulas": [{"formula": "NiGa", "space_group": "P6/mmm", "share_of_atoms": 0.667, "formation_energy_eV_per_atom": -0.402, "structure_is_by_analogy": true}, {"formula": "Ni2MnGa", "space_group": "I4/mmm", "share_of_atoms": 0.333, "formation_energy_eV_per_atom": -0.391, "structure_is_from": "the Materials Project"}], "energy_above_that_mixture_meV_per_atom": 31}, "notes_on_the_results": {"notes": ["The NiGa in the mixture lies 41 meV per atom below a measured form, which is in space group Pm-3m (COD 1523760).", "The relaxed crystal is itself among the listed phases, one from Alexandria."]}, "run_times": {"relaxation_and_ground_state": ["The learned potential PET-OMat, first guess at the structure, which DFT may not use (12 atoms): 10 s on 4 vCPUs (AMD EPYC).", "r²SCAN single point (12 atoms, 72 k-points, spin-polarised): 22 s on 4 vCPUs (Intel Xeon).", "r²SCAN single point, 10 runs (spin-polarised): from 9 s (12 atoms, 420 k-points, light settings) to 50 s (24 atoms, 210 k-points, light settings) on 16 vCPUs, summing to 4.7 min.", "r²SCAN relaxation, 3 runs (spin-polarised): from 22 s (12 atoms, 270 k-points, 6 steps) to 82 s (24 atoms, 288 k-points, 5 steps) on 16 vCPUs (Intel Xeon), summing to 2.3 min.", "r²SCAN single point (24 atoms, 288 k-points, spin-polarised): 7.2 min on 16 vCPUs (Intel Xeon).", "r²SCAN relaxation (24 atoms, 288 k-points, spin-polarised, 6 steps): 15 min on 32 vCPUs (Intel Xeon).", "r²SCAN single point with band energies (24 atoms, 288 k-points, bands at 135 k-points, spin-polarised): 91 s on 16 vCPUs (Intel Xeon).", "Together these used 12 vCPU-hours."]}}